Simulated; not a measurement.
{"series": "On α-AlF₃(01-12) with one added AlF₃ unit, one Al atom takes one Me₂amd after another", "what_changes": "their number", "about": "These values are gathered from the members' own records, and the series may have further members that aren't given here. A pair of members is compared in the methods that have both. The methods disagree on it if two put it in opposite orders, each by more than any stated margin, and it's otherwise too close to tell if one is within that margin. Signs are counted likewise. A percentage is null where the mean size is within the margin. Agreement between methods doesn't show that they're right.", "quantities": [{"quantity": "the energy to take up the last ligand from its acid, in eV", "methods_and_checks": ["A model of a step in thermal atomic layer etching. Materials and reagents are varied systematically, so this pair needn't be a known or workable etch. Each value is the energy of its equation's right side less the left, so a large positive one is a very unfavourable step. What isn't in square brackets is a gas. Each gas is the one written molecule, though some would condense or form dimers, as those of Al and Ga do strongly. Plane-wave PAW DFT, with no zero-point terms. Learned potentials proposed the structures, r²SCAN+rVV10 converged them, and any other method is a single point on those. RPBE has no dispersion term, so can put a state that dispersion binds, as it does a large adsorbed molecule, far too high. This sort missed our check against the temperatures at which chlorosilanes and TiCl₄ begin to etch fluoride powders, which tests only an order. Over 17 cases, the energy of an atom's whole removal from one flat face in r²SCAN+rVV10 put 28 of 38 like pairs (74%) in the measured order, where the mark was 75% and chance gives 50%. Those cases rest on seven slabs, and no other ligand or sort of surface was tested. With two or more ligands on the atom, one search alone can miss a far lower form. "], "members": [{"member": "1", "note": "[surface] + H(Me₂amd) → [Al with 1 Me₂amd] + HF. Me₂amd is N,N'-dimethylacetamidinate. By a learned potential, the surface with 1 Me₂amd on its Al atom and 1 F fewer is metastable by about 0.7 eV.", "r²SCAN+rVV10": 0.02, "HSE06-D3(BJ)": -0.02, "rev-vdW-DF2": -0.02, "RPBE": 0.72, "ωB97M-V": -0.06}, {"member": "2", "note": "[Al with 1 Me₂amd] + H(Me₂amd) → [Al with 2 Me₂amd] + HF. Me₂amd is N,N'-dimethylacetamidinate. By a learned potential, the surface with 2 Me₂amd on its Al atom and 2 F fewer is metastable by about 0.7 eV.", "r²SCAN+rVV10": -0.16, "HSE06-D3(BJ)": -0.21, "rev-vdW-DF2": -0.12, "RPBE": 0.65, "ωB97M-V": -0.22}, {"member": "3", "note": "[Al with 2 Me₂amd] + H(Me₂amd) → [Al with 3 Me₂amd] + HF. With 3 Me₂amd, the Al atom has moved 2.1 Å from its site. Me₂amd is N,N'-dimethylacetamidinate. By a learned potential, the surface with 3 Me₂amd on its Al atom and 3 F fewer is metastable by about 1.5 eV.", "r²SCAN+rVV10": 1.01, "HSE06-D3(BJ)": 1.05, "rev-vdW-DF2": 1.08, "ωB97M-V": 0.87}]}, {"quantity": "the energy for the atom to leave with its ligands, in eV", "methods_and_checks": ["A model of a step in thermal atomic layer etching. Materials and reagents are varied systematically, so this pair needn't be a known or workable etch. Each value is the energy of its equation's right side less the left, so a large positive one is a very unfavourable step. What isn't in square brackets is a gas. Each gas is the one written molecule, though some would condense or form dimers, as those of Al and Ga do strongly. Plane-wave PAW DFT, with no zero-point terms. Learned potentials proposed the structures, r²SCAN+rVV10 converged them, and any other method is a single point on those. RPBE has no dispersion term, so can put a state that dispersion binds, as it does a large adsorbed molecule, far too high. This sort missed our check against the temperatures at which chlorosilanes and TiCl₄ begin to etch fluoride powders, which tests only an order. Over 17 cases, the energy of an atom's whole removal from one flat face in r²SCAN+rVV10 put 28 of 38 like pairs (74%) in the measured order, where the mark was 75% and chance gives 50%. Those cases rest on seven slabs, and no other ligand or sort of surface was tested. With two or more ligands on the atom, one search alone can miss a far lower form. "], "members": [{"member": "1", "note": "[Al with 1 Me₂amd] → [vacancy] + AlF₂(Me₂amd). By a learned potential, the surface with 1 Me₂amd on its Al atom and 1 F fewer is metastable by about 0.7 eV.", "r²SCAN+rVV10": 3.08, "HSE06-D3(BJ)": 2.74, "rev-vdW-DF2": 2.52, "RPBE": 0.84, "ωB97M-V": 2.99}, {"member": "2", "note": "[Al with 2 Me₂amd] → [vacancy] + AlF(Me₂amd)₂. By a learned potential, the surface with 2 Me₂amd on its Al atom and 2 F fewer is metastable by about 0.7 eV.", "r²SCAN+rVV10": 3.85, "HSE06-D3(BJ)": 3.49, "rev-vdW-DF2": 3.24, "RPBE": 0.98, "ωB97M-V": 3.82}, {"member": "3", "note": "[Al with 3 Me₂amd] → [vacancy] + Al(Me₂amd)₃. With 3 Me₂amd, the Al atom has moved 2.1 Å from its site. By a learned potential, the surface with 3 Me₂amd on its Al atom and 3 F fewer is metastable by about 1.5 eV.", "r²SCAN+rVV10": 3.57, "HSE06-D3(BJ)": 3.11, "rev-vdW-DF2": 2.84, "ωB97M-V": 3.68}]}, {"quantity": "the energy of the whole removal from this site, in eV", "methods_and_checks": ["A model of a step in thermal atomic layer etching. Materials and reagents are varied systematically, so this pair needn't be a known or workable etch. Each value is the energy of its equation's right side less the left, so a large positive one is a very unfavourable step. What isn't in square brackets is a gas. Each gas is the one written molecule, though some would condense or form dimers, as those of Al and Ga do strongly. Plane-wave PAW DFT, with no zero-point terms. Learned potentials proposed the structures, r²SCAN+rVV10 converged them, and any other method is a single point on those. RPBE has no dispersion term, so can put a state that dispersion binds, as it does a large adsorbed molecule, far too high. This sort missed our check against the temperatures at which chlorosilanes and TiCl₄ begin to etch fluoride powders, which tests only an order. Over 17 cases, the energy of an atom's whole removal from one flat face in r²SCAN+rVV10 put 28 of 38 like pairs (74%) in the measured order, where the mark was 75% and chance gives 50%. Those cases rest on seven slabs, and no other ligand or sort of surface was tested. With two or more ligands on the atom, one search alone can miss a far lower form. "], "members": [{"member": "1", "note": "[surface] + H(Me₂amd) → [vacancy] + AlF₂(Me₂amd) + HF.", "r²SCAN+rVV10": 3.1, "HSE06-D3(BJ)": 2.71, "rev-vdW-DF2": 2.49, "RPBE": 1.56, "ωB97M-V": 2.92}, {"member": "2", "note": "[surface] + 2 H(Me₂amd) → [vacancy] + AlF(Me₂amd)₂ + 2 HF.", "r²SCAN+rVV10": 3.71, "HSE06-D3(BJ)": 3.26, "rev-vdW-DF2": 3.1, "RPBE": 2.35, "ωB97M-V": 3.53}, {"member": "3", "note": "[surface] + 3 H(Me₂amd) → [vacancy] + Al(Me₂amd)₃ + 3 HF.", "r²SCAN+rVV10": 4.45, "HSE06-D3(BJ)": 3.92, "rev-vdW-DF2": 3.78, "RPBE": 3.37, "ωB97M-V": 4.26}], "agreement": {"margin": 0.03, "all methods but RPBE": {"on_each_member's_sign": {"agree": 3, "disagree": 0}, "on_each_pair's_order": {"agree": 3, "disagree": 0}}, "all methods": {"on_each_member's_sign": {"agree": 3, "disagree": 0}, "on_each_pair's_order": {"agree": 3, "disagree": 0}}, "HSE06-D3(BJ) against r²SCAN+rVV10": {"on_each_member's_sign": {"agree": 3, "disagree": 0}, "on_each_pair's_order": {"agree": 3, "disagree": 0}, "mean_difference": -0.457, "mean_absolute_difference_as_percent_of_the_mean_size": 12.2, "mean_absolute_difference_in_changes_between_members_as_percent_of_their_mean_size": 10.4}, "rev-vdW-DF2 against r²SCAN+rVV10": {"on_each_member's_sign": {"agree": 3, "disagree": 0}, "on_each_pair's_order": {"agree": 3, "disagree": 0}, "mean_difference": -0.63, "mean_absolute_difference_as_percent_of_the_mean_size": 16.8, "mean_absolute_difference_in_changes_between_members_as_percent_of_their_mean_size": 4.4}, "ωB97M-V against r²SCAN+rVV10": {"on_each_member's_sign": {"agree": 3, "disagree": 0}, "on_each_pair's_order": {"agree": 3, "disagree": 0}, "mean_difference": -0.183, "mean_absolute_difference_as_percent_of_the_mean_size": 4.9, "mean_absolute_difference_in_changes_between_members_as_percent_of_their_mean_size": 0.7}, "RPBE against r²SCAN+rVV10": {"on_each_member's_sign": {"agree": 3, "disagree": 0}, "on_each_pair's_order": {"agree": 3, "disagree": 0}, "mean_difference": -1.33, "mean_absolute_difference_as_percent_of_the_mean_size": 35.3, "mean_absolute_difference_in_changes_between_members_as_percent_of_their_mean_size": 34.1}}}, {"quantity": "the energy of the whole removal from the bulk crystal, in eV", "methods_and_checks": ["A model of a step in thermal atomic layer etching. Materials and reagents are varied systematically, so this pair needn't be a known or workable etch. Each value is the energy of its equation's right side less the left, so a large positive one is a very unfavourable step. What isn't in square brackets is a gas. Each gas is the one written molecule, though some would condense or form dimers, as those of Al and Ga do strongly. Plane-wave PAW DFT, with no zero-point terms. Learned potentials proposed the structures, r²SCAN+rVV10 converged them, and any other method is a single point on those. RPBE has no dispersion term, so can put a state that dispersion binds, as it does a large adsorbed molecule, far too high. This sort missed our check against the temperatures at which chlorosilanes and TiCl₄ begin to etch fluoride powders, which tests only an order. Over 17 cases, the energy of an atom's whole removal from one flat face in r²SCAN+rVV10 put 28 of 38 like pairs (74%) in the measured order, where the mark was 75% and chance gives 50%. Those cases rest on seven slabs, and no other ligand or sort of surface was tested. With two or more ligands on the atom, one search alone can miss a far lower form. "], "members": [{"member": "1", "note": "[Al's share of the crystal] + H(Me₂amd) → AlF₂(Me₂amd) + HF.", "r²SCAN+rVV10": 3.02, "HSE06-D3(BJ)": 2.66, "rev-vdW-DF2": 2.47, "RPBE": 1.56, "ωB97M-V": 2.86}, {"member": "2", "note": "[Al's share of the crystal] + 2 H(Me₂amd) → AlF(Me₂amd)₂ + 2 HF.", "r²SCAN+rVV10": 3.63, "HSE06-D3(BJ)": 3.2, "rev-vdW-DF2": 3.08, "RPBE": 2.34, "ωB97M-V": 3.47}, {"member": "3", "note": "[Al's share of the crystal] + 3 H(Me₂amd) → Al(Me₂amd)₃ + 3 HF.", "r²SCAN+rVV10": 4.37, "HSE06-D3(BJ)": 3.87, "rev-vdW-DF2": 3.76, "RPBE": 3.36, "ωB97M-V": 4.2}], "agreement": {"margin": 0.03, "all methods but RPBE": {"on_each_member's_sign": {"agree": 3, "disagree": 0}, "on_each_pair's_order": {"agree": 3, "disagree": 0}}, "all methods": {"on_each_member's_sign": {"agree": 3, "disagree": 0}, "on_each_pair's_order": {"agree": 3, "disagree": 0}}, "HSE06-D3(BJ) against r²SCAN+rVV10": {"on_each_member's_sign": {"agree": 3, "disagree": 0}, "on_each_pair's_order": {"agree": 3, "disagree": 0}, "mean_difference": -0.43, "mean_absolute_difference_as_percent_of_the_mean_size": 11.7, "mean_absolute_difference_in_changes_between_members_as_percent_of_their_mean_size": 10.4}, "rev-vdW-DF2 against r²SCAN+rVV10": {"on_each_member's_sign": {"agree": 3, "disagree": 0}, "on_each_pair's_order": {"agree": 3, "disagree": 0}, "mean_difference": -0.57, "mean_absolute_difference_as_percent_of_the_mean_size": 15.5, "mean_absolute_difference_in_changes_between_members_as_percent_of_their_mean_size": 4.4}, "ωB97M-V against r²SCAN+rVV10": {"on_each_member's_sign": {"agree": 3, "disagree": 0}, "on_each_pair's_order": {"agree": 3, "disagree": 0}, "mean_difference": -0.163, "mean_absolute_difference_as_percent_of_the_mean_size": 4.4, "mean_absolute_difference_in_changes_between_members_as_percent_of_their_mean_size": 0.7}, "RPBE against r²SCAN+rVV10": {"on_each_member's_sign": {"agree": 3, "disagree": 0}, "on_each_pair's_order": {"agree": 3, "disagree": 0}, "mean_difference": -1.25, "mean_absolute_difference_as_percent_of_the_mean_size": 34.1, "mean_absolute_difference_in_changes_between_members_as_percent_of_their_mean_size": 33.3}}}]}